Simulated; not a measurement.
{"formula": "NaMnInCl4", "space_group": "P2_1/m", "property": "Bader charges", "method": {"name": "r²SCAN+U+rVV10 (U = 1.7 eV on Mn), with Bader's analysis of the density", "program": "our DFT code", "known_error": "In our tests on over 100 crystals, our DFT code's and VASP's mean charges of an element differed by 0.01 e in the median, and by about 0.3 e at most, in perchlorates, where our DFT code's match a calculation with all the electrons."}, "notes": ["A Bader charge is not an oxidation state: in a salt it's usually smaller, and in an alloy it also counts how the atoms share the space.", "Our own script averages the atoms' charges, and gives any maximum of the density on a bond between two like atoms of a non-metal or metalloid to those atoms.", "The remaining notes are on the crystal's structure and ground state.", "In our tests on five chlorides and bromides, the gap in r²SCAN with a U was up to 1.5 eV too narrow.", "r²SCAN+U+rVV10 can choose the wrong magnetic order, or give one to a crystal that really has none."], "values": {"mean_charges_e": {"Na": 0.89, "Mn": 1.38, "In": 0.83, "Cl": -0.77}, "mean_basin_volumes_Å3": {"Na": 9.8, "Mn": 13.2, "In": 30.6, "Cl": 33.4}}, "structure": {"cell": {"a": 6.75, "b": 6.928, "c": 8.423, "beta": 107.62}, "sites": [["Na", "2e", 0.2145, 0.25, 0.0572], ["Mn", "2e", 0.7622, 0.25, 0.1769], ["In", "2e", 0.2407, 0.25, 0.5594], ["Cl", "2e", 0.5282, 0.25, 0.9056], ["Cl", "2e", 0.5661, 0.25, 0.3644], ["Cl", "4f", -0.0046, 0.494, 0.7816]], "relaxed_in": "r²SCAN+U+rVV10 (U = 1.7 eV on Mn)", "starting_structure": "a calculated one from the Alexandria database"}, "ground_state": {"method": "r²SCAN+U+rVV10", "program": "our DFT code", "energy_above_hull_meV_per_atom": 86, "magnetic_order": "antiferromagnetic"}, "run_times": {"this_property": ["Our DFT code, r²SCAN+U+rVV10 single point with Bader charges (28 atoms, 60 k-points, spin-polarised): 62 s on 16 vCPUs (Intel Xeon)."]}}